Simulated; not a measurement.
{"formula": "CoGe2F6", "space_group": "C2/c", "property": "band gap and magnetic moments under pressure", "method": {"name": "r²SCAN+U (U = 2.3 eV on Co), from cells of slightly less and more volume with the shape and atoms relaxed, at 0 K", "program": "dft", "known_error": "In our tests of r²SCAN on nine mostly stiff crystals without moments, the gap's dE/d ln V was on average 1.0 eV from the measured one and its dE/dP 7 meV per GPa, though a soft crystal's error per GPa can be many times that, and those tests say nothing of a magnet's slopes."}, "notes": ["The remaining notes are on the crystal's structure and ground state.", "In our tests on five chlorides and bromides, the gap in r²SCAN with a U was up to 1.5 eV too narrow. We have tested no fluoride, whose gap may be several eV too narrow.", "r²SCAN+U can choose the wrong magnetic order, or give one to a crystal that really has none."], "caution": "Some of these results are doubtful; see the notes after them.", "values": {"gap_slope_with_pressure_meV_per_GPa": -22.5, "gap_slope_with_log_volume_eV": 0.49, "least_direct_gap_slope_with_log_volume_eV": 0.58, "log_moment_slope_with_log_volume": 0.0, "hydrostatic_bulk_modulus_GPa": 21.6}, "structure": {"cell": {"a": 9.169, "b": 11.004, "c": 5.476, "beta": 105.49}, "sites": [["Co", "4e", 0, 0.0704, 0.25], ["Ge", "8f", 0.1526, 0.3711, 0.141], ["F", "8f", 0.1074, 0.3701, 0.4518], ["F", "8f", 0.1188, 0.0658, 0.6206], ["F", "8f", 0.1381, 0.2007, 0.1487]], "relaxed_in": "r²SCAN+U (U = 2.3 eV on Co)", "starting_structure": "a calculated one from the Alexandria database"}, "ground_state": {"method": "r²SCAN+U", "program": "dft", "energy_above_hull_meV_per_atom": 113, "band_gap_eV": 3.88, "magnetic_order": "ferromagnetic", "kind_of_order_is_decided_in_this_method": false}, "notes_on_the_results": {"notes": ["With 2% less and more volume (steps of 0.02 in ln V), and the shape and atoms relaxed, in the same magnetic order, the pressure changes by +0.44 and −0.42 GPa, which is a bulk modulus of 21.6 GPa. Each 1% of volume changes a by 0.19%, b by 0.14% and c by 0.61%, and the angles too.", "The r²SCAN+U gap changes by −11 meV when squeezed and by +8 meV when stretched, so dE/d ln V is 0.49 eV and dE/dP is −22.5 meV per GPa.", "The least direct gap changes by −13 meV when squeezed and by +10 meV when stretched, so its dE/d ln V is 0.58 eV and its dE/dP is −26.8 meV per GPa.", "The integral of the spin density's size, which is 0.34 μB per atom, changes by 0.00% when squeezed and by 0.00% when stretched, so d ln m/d ln V is 0.00. The net moment doesn't change.", "A small strain leads to a lower energy, so the structure may be unstable, and these results are for it with its symmetry kept.", "A slope of under 1 eV in the volume is within the method's error, so even its sign is unsure.", "The remaining notes are on the crystal's structure and ground state.", "The magnetic order is undecided, since the lowest states are too close to rank with confidence."]}, "run_times": {"this_property": ["r²SCAN+U relaxation in a fixed cell, 9 runs (18 atoms, 168 k-points, spin-polarised): from 26 s (2 steps) to 1.8 min (7 steps) on 16 vCPUs (AMD EPYC), summing to 9.2 min.", "r²SCAN+U single point with band energies, 3 runs (18 atoms, 168 k-points, bands at 43 k-points, spin-polarised): 23 to 26 s each on 16 vCPUs (AMD EPYC), summing to 73 s.", "Together these used 2.8 vCPU-hours."]}}